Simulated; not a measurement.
{"formula": "LaBTeO5", "space_group": "Pbca", "property": "Bader charges", "method": {"name": "r²SCAN, with Bader's analysis of the density", "program": "our DFT code", "known_error": "In our tests on over 100 crystals, our DFT code's and VASP's mean charges of an element differed by 0.01 e in the median, and by about 0.3 e at most, in perchlorates, where our DFT code's match a calculation with all the electrons."}, "notes": ["Sites are numbered by element in the order of the structure's list, and are given only where an element's atoms differ by 0.05 e or more.", "A Bader charge is not an oxidation state: in a salt it's usually smaller, and in an alloy it also counts how the atoms share the space.", "Our own script averages the atoms' charges, and gives any maximum of the density on a bond between two like atoms of a non-metal or metalloid to those atoms.", "The values leave out spin–orbit coupling.", "The remaining notes are on the crystal's structure and ground state.", "The gap in r²SCAN is typically 20 to 30% too narrow, by our tests."], "structure": {"cell": {"a": 6.984, "b": 11.632, "c": 10.807}, "sites": [["La", "8c", 0.0294, 0.1769, 0.0102], ["B", "8c", 0.2363, 0.2307, 0.246], ["Te", "8c", 0.0863, 0.5041, 0.8599], ["O", "8c", 0.0261, 0.6047, 0.0291], ["O", "8c", 0.14, 0.1245, 0.2319], ["O", "8c", 0.1623, 0.5055, 0.4179], ["O", "8c", 0.2188, 0.7318, 0.8616], ["O", "8c", 0.2331, 0.709, 0.6402]], "relaxed_in": "r²SCAN", "starting_structure": "a calculated one from the Open Quantum Materials Database"}, "values": {"mean_charges_e": {"La": 2.28, "B": 2.41, "Te": 2.41, "O": -1.42}, "charges_of_unlike_sites_e": {"O1": -1.25, "O2": -1.47, "O3": -1.28, "O4": -1.55, "O5": -1.55}, "mean_basin_volumes_Å3": {"La": 17.8, "B": 1.6, "Te": 18.0, "O": 14.5}}, "ground_state": {"method": "r²SCAN", "program": "our DFT code", "energy_above_hull_meV_per_atom": 0, "magnetic_order": "none"}, "run_times": {"this_property": ["Our DFT code, r²SCAN single point with Bader charges (64 atoms, 54 k-points): 48 s on 16 vCPUs (AMD EPYC)."]}}